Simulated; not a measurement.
{"formula": "BaS2O7", "space_group": "P-1", "property": "point defect", "of": {"defect": "K on Ba's site", "site": ["Ba", "1a", 0, 0, 0]}, "method": {"name": "r²SCAN supercell at one k-point, searched from several starting structures in PBEsol, corrected for its size, and set against HSE06's band edges", "program": "VASP 6.6.1, with our DFT code for the band edges and the permittivity, and pydefect 0.10.1 for the correction", "known_error": "Twenty-four acceptors' levels were 0.26 eV from measured ones on average, and mostly too deep; formation energies were 0.5 eV off for Schottky and Frenkel pairs, nearly all in halides, and a like calculation of neutral oxygen vacancies was 0.8 eV off."}, "notes": ["Charges from +1 to −1 were calculated, in a supercell of 60 atoms whose images lie 10.8 Å apart. There, at one mean-value k-point, away from Γ, VASP relaxed nine defect structures with PBEsol, and then, with r²SCAN, the best at each charge that the defect held. A relaxation stops, often at its first step in the second functional, once it is predicted to gain under 4 meV more in the first or 8 meV in the second, and that gain is counted. One that runs out of steps may have up to 50 meV left. The size correction (after Kumagai and Oba) uses a static permittivity of 4.4 to 7.7 by axis. Of two sites it is on the one that is lowest at a charge of −1, by 0.42 eV in PBEsol. Its other charges were started only there, and on another site its levels may differ.", "Only the nearest neighbours are listed, so longer bonds may be left out.", "The remaining notes are on the crystal's structure and ground state.", "The gap in r²SCAN is typically 20 to 30% too narrow, by our tests."], "caution": "Some of these results are doubtful; see the notes after them.", "structure": {"cell": {"a": 5.202, "b": 8.038, "c": 10.257, "alpha": 99.65, "beta": 103.44, "gamma": 108.95}, "sites": [["Ba", "1a", 0, 0, 0], ["Ba", "1h", 0.5, 0.5, 0.5], ["S", "2i", -0.007, 0.6942, 0.2783], ["S", "2i", 0.1703, 0.6917, 0.7803], ["O", "2i", 0.0018, 0.8039, 0.18], ["O", "2i", 0.195, 0.2939, 0.6408], ["O", "2i", -0.1075, 0.7036, 0.7744], ["O", "2i", 0.1736, 0.5161, 0.8345], ["O", "2i", 0.2658, 0.6976, 0.3536], ["O", "2i", 0.2116, 0.6646, 0.6448], ["O", "2i", 0.3993, 0.8399, 0.8903]], "relaxed_in": "r²SCAN", "starting_structure": "a guess, made by putting other elements into another crystal's structure, and relaxing or resizing it with learned potentials"}, "values": {"stable_charges": null, "transition_levels": null, "formation_energy_with_fermi_level_at_valence_band_top_eV": null, "formation_energy_with_fermi_level_in_mid_gap_eV": null}, "ground_state": {"method": "r²SCAN", "program": "our DFT code", "energy_above_hull_meV_per_atom": 14, "magnetic_order": "none"}, "notes_on_the_results": {"notes": ["The band edges are HSE06's, by our DFT code, 7.0 eV apart. Aligned by the mean electrostatic potential, HSE06's valence-band top lies 0.87 eV below r²SCAN's, and its conduction-band bottom 0.26 eV above r²SCAN's, whose gap is 5.89 eV with the supercell's settings. Unless it is said below, a deep level stays put while those edges move, so its depth changes by that edge's shift.", "The defect's levels aren't settled, since at a charge of +1 the whole cell rearranged. Started from the same rearrangement, the perfect supercell gains nothing that matters in PBEsol, so the rearrangement is the defect's own, and reaches too far for this cell.", "The study goes on without counting those runs of the defect, so none of the numbers below is settled. That leaves no calculated state at a charge of +1, though one there may be stable. It may lie far lower, so any formation energy below may be far too high, and any charge beyond those that were calculated is a guess. As the Fermi level rises through the gap, the defect's charge goes from 0 to −1. (0/−1) lies 1.97 eV above the valence-band top and 5.05 eV below the conduction-band bottom: its hole traps itself on a pair of O that were 2.41 Å apart. That comes from the closed shell's own orbital, counted from the band edge, which avoids the self-interaction that spreads such a carrier. This level moves with that edge, so HSE06's shift is no part of its depth.", "At a charge of −1, it has 8 O at 2.63 to 3.20 Å, where Ba had 8 O at 2.62 to 3.09 Å. At a charge of 0 the defect has the trapped hole. It is shared by two O, which close from 2.41 to 2.24 Å and hold 56% and 34% of its orbital.", "Formation energy, not settled: −1.29 eV with the Fermi level in mid-gap (0.25 eV at the valence-band top and −4.80 eV at the conduction-band bottom), under the conditions of growth that favour the defect most, with chemical potentials, counted from the elements at 0 K, of −4.63 eV for K and −8.86 eV for Ba, in equilibrium with O₂ gas at 1000 K and 1 bar, solid BaSO₄ from the Materials Project and solid K₂S₂O₇ from the Materials Project. Where the energy is below zero, the defect would form until it had moved the Fermi level. These energies put the crystal 14 meV per atom above its competing phases of other formulas, which is within the functional's error, so it is taken as level with them, which narrows the chemical potentials' range or fixes them.", "At a charge of 0 the defect can capture an electron from the conduction-band bottom, which frees 5.05 eV. Its luminescence isn't settled, since its levels aren't, so these numbers are only for information. The atoms then move, by 11.6 amu^½ Å in mass-weighted distance, and give 1.97 eV to phonons, so the emission peaks at 3.08 eV. Of that relaxation, 0.53 eV is the correction for the cell's size, mostly for the ions' polarisation beyond it. The motion and its forces are only those within the cell. By the forces that set off that motion, the phonons' mean energy is 72 meV, and so the Huang–Rhys factor is 27. That makes the band 0.88 eV wide at half its height in the cold, and 0.94 eV at 300 K. The two states' parabolas cross 1.2 eV up, which is the classical barrier to capture without light. Any error in HSE06's gap passes into these energies.", "At a charge of +1 at least one starting structure didn't settle, or rearranged the whole cell, and is left out.", "These further numbers aren't settled. A state at a charge of +1 isn't counted, since the whole cell rearranged. If it is counted, then by r²SCAN's own states, at +1 and −1, without the trapped one, the uncounted state at a charge of +1 misses being stable by 0.72 eV.", "The remaining notes are on the crystal's structure and ground state.", "The crystal's relaxation moved far from the starting structure."]}, "run_times": {"this_property": ["Our DFT code, r²SCAN single point (20 atoms, 30 k-points): 9 s on 4 vCPUs (AMD EPYC).", "Our DFT code, HSE06 single point with band energies (20 atoms, 18 k-points, bands at 3 k-points): 2.8 min on 16 vCPUs (Intel Xeon).", "Our DFT code, r²SCAN single point with band energies (20 atoms, 64 k-points, bands at 4 k-points): 19 s on 16 vCPUs (Intel Xeon).", "Our DFT code, r²SCAN DFPT Γ-point phonons, permittivity and Born charges with their ground state (20 atoms, 30 k-points, further k-points of its own for the field's response): 65 s on 16 vCPUs (AMD EPYC).", "pydefect, finite-size charge corrections, 17 runs: 1 to 4 s each on 4 vCPUs, summing to 40 s.", "Its runs, timed or not, include those on the perfect crystal, and any on an element, but not those behind its hull of competing phases."]}}